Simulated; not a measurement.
{"formula": "Ba2Ni3O8", "space_group": "C2/m", "property": "Seebeck coefficient against doping and temperature", "of": {"carriers": "electrons"}, "method": {"name": "Boltzmann equation at a constant relaxation time, on r²SCAN+U's bands with spin–orbit coupling", "program": "The DFT code and BoltzTraP2 26.3.1", "known_error": "In our tests on 18 doped crystals with gaps under 1 eV in r²SCAN, it missed 76 measured coefficients by 24 μV/K in the median, and nine in ten by under 100."}, "notes": ["BoltzTraP2 interpolated the bands from 248 k-points that symmetry leaves distinct, and misses further points near the edges by about 1 meV.", "Each mass is that of one parabolic band with as many electrons and the same conductivity or Seebeck coefficient. Those are of the electrons alone, and count the undoped crystal's own among them.", "The values without an axis are for grains of all orientations side by side. In so low a symmetry the axes are the conductivity's principal ones, which are found anew at each doping and temperature.", "While one sign of carrier conducts, the coefficient depends on how the relaxation time changes with energy, and not on its length. The second set of values has scattering in proportion to the density of states, which in doped crystals missed measurements by more, nearly always falling short, and sometimes had the wrong sign.", "Doping only moves the Fermi level in the static crystal's bands, which is crude at 10²¹ per cm³. Phonon drag and polarons are left out, and whether the crystal can be so doped or so heated isn't calculated.", "The remaining notes are on the crystal's structure and ground state.", "In a compound of low-spin Fe, Co or Ni without moments, the gap in r²SCAN+U can be too wide as well as too narrow."], "caution": "Some of these results are doubtful; see the notes after them.", "values": {"net_doping_per_cm3": [1e+18, 1e+19, 1e+20, 1e+21], "seebeck_coefficient_microvolt_per_K": {"300 K": [-720, -522, -325, -142], "600 K": [-782, -611, -413, -221], "900 K": [-99, -454, -451, -258]}, "seebeck_coefficient_with_scattering_by_density_of_states_microvolt_per_K": {"300 K": [-667, -468, -272, -88], "600 K": [-729, -567, -370, -184], "900 K": [25, -371, -427, -240]}, "seebeck_coefficient_by_axis_microvolt_per_K": {"best conducting": {"300 K": [-717, -518, -321, -136], "600 K": [-794, -610, -412, -221], "900 K": [-342, -548, -454, -260]}, "second": {"300 K": [-710, -512, -318, -170], "600 K": [-752, -627, -430, -233], "900 K": [340, -135, -440, -249]}, "third": {"300 K": [-758, -560, -362, -144], "600 K": [-744, -592, -394, -201], "900 K": [-256, -473, -442, -253]}}, "conductivity_over_relaxation_time_1e18_per_ohm_m_s": {"300 K": [0.0078, 0.078, 0.77, 6.5], "600 K": [0.0055, 0.054, 0.53, 4.9], "900 K": [0.041, 0.059, 0.43, 4.1]}, "conductivity_over_relaxation_time_by_axis_1e18_per_ohm_m_s": {"best conducting": {"300 K": [0.018, 0.18, 1.8, 15], "600 K": [0.012, 0.12, 1.2, 11], "900 K": [0.07, 0.12, 0.97, 9.3]}, "second": {"300 K": [0.0033, 0.033, 0.32, 2.8], "600 K": [0.0026, 0.025, 0.25, 2.4], "900 K": [0.042, 0.038, 0.21, 2.0]}, "third": {"300 K": [0.0022, 0.022, 0.22, 2.0], "600 K": [0.0017, 0.016, 0.16, 1.4], "900 K": [0.0099, 0.017, 0.12, 1.1]}}, "undoped_seebeck_coefficient_microvolt_per_K": {"600 K": 12, "900 K": -36}, "undoped_seebeck_coefficient_with_scattering_by_density_of_states_microvolt_per_K": {"600 K": 186, "900 K": 86}, "undoped_seebeck_coefficient_by_axis_microvolt_per_K": {"best conducting": {"600 K": -310, "900 K": -291}, "second": {"600 K": 596, "900 K": 383}, "third": {"600 K": -511, "900 K": -201}}, "undoped_conductivity_over_relaxation_time_1e18_per_ohm_m_s": {"600 K": 0.0013, "900 K": 0.04}, "undoped_conductivity_over_relaxation_time_by_axis_1e18_per_ohm_m_s": {"best conducting": {"600 K": 0.0021, "900 K": 0.067}, "second": {"600 K": 0.0014, "900 K": 0.045}, "third": {"600 K": 0.00027, "900 K": 0.0096}}, "undoped_carriers_of_each_sign_per_cm3": {"600 K": 1.1e+17, "900 K": 4.7e+18}, "fermi_level_above_the_conduction_band_bottom_eV": {"300 K": [-0.16, -0.1, -0.04, 0.04], "600 K": [-0.38, -0.26, -0.14, -0.01], "900 K": [-0.49, -0.42, -0.26, -0.07]}, "conductivity_mass_in_electron_masses": {"300 K": [3.6, 3.6, 3.7, 4.3], "600 K": [5.3, 5.3, 5.3, 5.7], "900 K": [6.5, 6.5, 6.5, 6.8]}, "seebeck_mass_in_electron_masses": {"300 K": [5.8, 5.8, 5.8, 5.7], "600 K": [5.8, 5.8, 5.8, 5.8], "900 K": [5.3, 5.3, 5.3, 5.2]}, "highest_power_factor_over_relaxation_time_1e10_W_per_m_K2_s": {"300 K": 13, "600 K": 24, "900 K": 27}, "doping_at_that_power_factor_per_cm3": {"300 K": 7e+20, "600 K": 1e+21, "900 K": 1e+21}, "seebeck_coefficient_at_that_power_factor_microvolt_per_K": {"300 K": -170, "600 K": -221, "900 K": -258}, "gap_of_these_bands_eV": 0.97}, "structure": {"cell": {"a": 12.28, "b": 5.832, "c": 5.016, "beta": 108.85}, "sites": [["Ba", "4i", 0.2802, 0, 0.8191], ["Ni", "2a", 0, 0, 0], ["Ni", "4h", 0, 0.2501, 0.5], ["O", "4i", 0.0833, 0, 0.3925], ["O", "4i", 0.4099, 0, 0.5285], ["O", "8j", 0.0841, 0.2208, 0.8802]], "relaxed_in": "r²SCAN+U (U = 2.4 eV on Ni)", "starting_structure": "a guess, made by putting other elements into a known structure and scaling its cell"}, "ground_state": {"method": "r²SCAN+U", "program": "dft", "energy_above_hull_meV_per_atom": 184, "magnetic_order": "none"}, "notes_on_the_results": {"notes": ["The undoped crystal's own electrons and holes change the coefficient by 10 μV/K or more up to 10¹⁸ per cm³ at 600 K and up to 10¹⁹ at 900 K, and the second set's often at heavier doping and lower temperature too. Those values hang on the gap, and on giving electrons and holes the same relaxation time. HSE06 gives these bands a gap of 2.23 eV.", "The bands have a gap of 0.97 eV, against a gap of 0.96 eV without spin–orbit coupling.", "Within 0.3 eV of their bottom, the conduction bands have minima at the zone-boundary point k = (0.5, 0.5, −0.5) (2 valleys), at a point near k = (0.4, 0.51, −0.19) (2 valleys, 0.15 eV higher) and at the zone-boundary point k = (0, 0, 0.5) (one valley, 0.28 eV higher). Here k is in the reciprocal axes of the conventional cell. Valleys with a barrier of under 15 meV between them count as one.", "The undoped values hang on the gap, and the coefficient above all on the assumption that electrons and holes have the same relaxation time. At 900 K the two sets disagree even in its sign, so the bands alone don't settle it. At 300 K the gap is too wide for the sums to give them.", "The highest power factor is sought among the dopings of 10¹⁷ to 10²¹ per cm³ that give the coefficient the carriers' own sign, and leave the Fermi level within 0.5 eV of the gap. At 600 and 900 K it is still rising at one of those limits."]}, "run_times": {"this_property": ["r²SCAN+U+SOC single point with band energies, 2 runs (13 atoms, 120 k-points): 26 s (bands at 72 k-points) and 57 s (bands at 216 k-points) on 16 vCPUs (AMD EPYC).", "BoltzTraP2, band interpolation and Boltzmann transport (13 atoms, 12 bands, 248 irreducible k-points): 6 s on 4 vCPUs (AMD EPYC).", "BoltzTraP2, band interpolation and search for valleys (13 atoms, 12 bands, 248 irreducible k-points): 3 s on 4 vCPUs (AMD EPYC).", "Together these used 23 vCPU-minutes."]}}